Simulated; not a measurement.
{"formula": "K2CoO3", "space_group": "Cmcm", "property": "effective masses", "method": {"name": "r²SCAN+U without spin–orbit coupling or phonons, as the bare bands' conductivity masses, averaged over each edge's carriers at 300 K", "program": "The DFT code and BoltzTraP2 26.3.1"}, "notes": ["A carrier's mass is the harmonic mean over directions.", "The distance to the next band is the least at one k-point, among the states within 0.1 eV of the edge.", "The moments are held in their order, which a real crystal may have lost at 300 K. Another order, even of nearly the same energy, can halve or double a heavy mass.", "Values are capped at 50 mₑ. A heavier mass is only rough, and the interpolation's noise can make it far too light.", "These masses can depend strongly on the U, and with the same U two codes differed by a quarter in one of our tests. Real carriers in such a crystal may hop as small polarons, which are left out.", "Coordinates of k are in the reciprocal axes of the conventional cell.", "The remaining notes are on the crystal's structure and ground state.", "In our tests on oxides, the gap in r²SCAN with a U missed measured ones by 0.5 eV on average, and was about as often too wide as too narrow.", "r²SCAN+U can choose the wrong magnetic order, or give one to a crystal that really has none."], "caution": "Some of these results are doubtful; see the notes after them.", "values": {"electron_mass_mₑ": 2.7, "electron_masses_by_direction_mₑ": {"along c": 0.93, "along a": 30, "along b": "over 50"}, "electron_density_of_states_mass_mₑ": 9.2, "effective_density_of_conduction_states_at_300_K_per_cm3": 7e+20, "conduction_bottom_at": "zone-boundary point k = (0, 0, 0.5)", "distance_to_the_next_conduction_band_of_its_spin_eV": 0.94, "hole_mass_mₑ": 7.3, "hole_masses_by_direction_mₑ": {"along c": 4.6, "along b": 5.7, "along a": "over 50"}, "hole_density_of_states_mass_mₑ": 11, "effective_density_of_valence_states_at_300_K_per_cm3": 9.4e+20, "valence_top_at": "near k = (0, 0.58, 0.5)", "distance_to_the_next_valence_band_of_its_spin_eV": 0.24}, "structure": {"cell": {"a": 9.719, "b": 6.975, "c": 5.293}, "sites": [["K", "8g", 0.1607, 0.1539, 0.25], ["Co", "4c", 0, 0.5765, 0.25], ["O", "4c", 0, 0.8314, 0.25], ["O", "8e", 0.375, 0, 0]], "relaxed_in": "r²SCAN+U (U = 2.3 eV on Co)", "starting_structure": "a calculated one from the Alexandria database"}, "ground_state": {"method": "r²SCAN+U", "program": "dft", "energy_above_hull_meV_per_atom": 33, "magnetic_order": "antiferromagnetic"}, "notes_on_the_results": {"notes": ["The conduction band comes within 0.02 eV of its bottom at the zone-boundary point k = (0.5, 0.5, 0.5) too.", "Electrons, whose edge lies at the zone-boundary point k = (0, 0, 0.5): 0.93 mₑ along c, 29.8 along a and 54 along b, with a harmonic mean of 2.66. Their band comes within 0.02 eV of that edge at the zone-boundary point k = (0.5, 0.5, 0.5), where the gap counts as direct. Their density-of-states mass, with all bands and valleys, is 9.23 mₑ. At the edge's own wavevector, the next band of its spin lies 1.03 eV higher. Among the states within 0.1 eV of the edge, that vertical distance falls to about 0.94 eV.", "The valence band comes within 0.02 eV of its top at the zone-boundary point k = (0.5, 0.5, 0.5) too.", "Holes, whose edge lies at a point near k = (0, 0.58, 0.5): 4.57 mₑ along c, 5.69 along b and 70 along a, with a harmonic mean of 7.34. Their band comes within 0.02 eV of that edge at the zone-boundary point k = (0.5, 0.5, 0.5), where the gap counts as direct. Their density-of-states mass, with all bands and valleys, is 11.2 mₑ. At the edge's own wavevector, the next band of its spin lies 0.31 eV lower. Among the states within 0.1 eV of the edge, that vertical distance falls to about 0.24 eV.", "The gap of these bands, 1.00 eV, is well under HSE06's, 2.30, but HSE06 can overstate the gaps of such compounds, so either may be the nearer.", "The remaining notes are on the crystal's structure and ground state.", "The crystal lies 33 meV per atom above another structure of this formula, one from Alexandria in space group Cmce."], "on_the_method": {"known_error": "We have no test on magnets or on bands as narrow as its holes', whose masses depend strongly on the functional and the U, and whose real carriers often hop as small polarons."}}, "run_times": {"this_property": ["r²SCAN+U single point with band energies, 6 runs (12 atoms, 240 k-points, spin-polarised): from 27 s (bands at 2 k-points) to 80 s (bands at 320 k-points) on 16 vCPUs, summing to 4.9 min.", "BoltzTraP2, band interpolation and Boltzmann transport (12 atoms, 6 bands, 557 irreducible k-points): 6 s on 4 vCPUs (Intel Xeon).", "Together these used 79 vCPU-minutes."]}}